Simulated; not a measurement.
{"formula": "Cs2Ba3(P2O7)2", "space_group": "P2_12_12_1", "property": "the band gap in LAK, TASK, mTASK or HLE17, semilocal stand-ins for a hybrid", "method": {"name": "a meta-GGA made for gaps, starting from the crystal as relaxed in r²SCAN", "program": "VASP 6.6.1", "settings": {"functional": "mTASK"}, "run_in": "mTASK", "in_general": "Each meta-GGA is self-consistent on the ground state's structure and magnetic order, without spin–orbit coupling. Against measured gaps, our mean signed errors for s–p semiconductors and for insulators over 4.5 eV were: TASK +0.1 and −0.5 eV, mTASK +0.4 and +0.5, LAK −0.2 and −2.4, HLE17 −0.3 and −1.7, and r²SCAN −0.6 and −2.5. All were low for oxides with empty d shells, and TASK averaged −0.7 in oxides and fluorides. VASP gives the levels, and our own scripts find the band edges. Any check in GPAW calls Libxc through a wrapper of our own for LAK and HLE17, and makes some of its PAW files afresh."}, "values": {"band_gap_in_mTASK_in_eV": 8.62, "excess_of_the_least_direct_gap_over_the_band_gap_in_mTASK_in_eV": 0}, "structure": {"cell": {"a": 9.017, "b": 9.641, "c": 18.807}, "sites": [["Cs", "4a", 0.0825, 0.1936, 0.127], ["Cs", "4a", 0.2288, 0.6663, 0.8285], ["Ba", "4a", 0.0644, 0.0309, 0.508], ["Ba", "4a", 0.0842, 0.1464, 0.8854], ["Ba", "4a", 0.2501, 0.6671, 0.1631], ["P", "4a", 0.0197, 0.8731, 0.0109], ["P", "4a", 0.1058, 0.9564, 0.714], ["P", "4a", 0.1195, 0.9558, 0.2951], ["P", "4a", 0.2153, 0.5902, 0.4936], ["O", "4a", 0.0034, 0.4832, 0.7254], ["O", "4a", 0.0318, 0.3076, 0.5585], ["O", "4a", 0.0361, 0.4877, 0.2299], ["O", "4a", 0.0463, 0.7649, 0.0681], ["O", "4a", 0.0886, 0.8145, 0.6809], ["O", "4a", 0.1139, 0.0735, 0.6598], ["O", "4a", 0.1162, 0.7156, 0.5045], ["O", "4a", 0.1173, 0.4655, 0.458], ["O", "4a", 0.1475, 0.9936, 0.3728], ["O", "4a", 0.1451, 0.9767, 0.0012], ["O", "4a", 0.1661, 0.3898, 0.9369], ["O", "4a", 0.1761, 0.8095, 0.2803], ["O", "4a", 0.2202, 0.4657, 0.0626], ["O", "4a", 0.2284, 0.0584, 0.2499]], "relaxed_in": "r²SCAN", "starting_structure": "a measured one from the Crystallography Open Database"}, "notes_on_the_results": {"notes": ["Band gap in mTASK, by VASP, on the structure that r²SCAN gave: 8.62 eV, direct, at Γ.", "Band gap in r²SCAN itself, by our DFT code in the ground state: 5.53 eV, direct, at Γ."]}, "run_times": {"this_calculation": ["VASP, mTASK ground state and band-edge search (92 atoms, 8 k-points): 2.9 h on 16 vCPUs (AMD EPYC)."]}}